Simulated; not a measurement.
{"material": "Ru(0001) on Re-ended ReB₂(0001) (rhenium diboride structure)", "family": "metal films on borides", "design": {"metal": "Ru(0001)", "substrate": "ReB2(0001):Re"}, "interface": "Ru(0001) on Re-ended ReB₂(0001) (rhenium diboride structure)", "metal_structure": "hcp", "model": "A clean film on a clean face, at 0 K. It is strained to a common cell with at least six of its atoms to a layer, and never to a smaller one or a multiple of that, even where the two lattices match, so it usually meets the face at many different sites. The work of adhesion is the work to part them, or twice the metal's surface energy if that is less. The contact angle follows from it by the Young–Dupré equation.", "method": "r²SCAN+rVV10 with PAW at 450 eV, in the DFT code. The learned potential PET-MAD searched for the face's reconstruction and the film's placing, and DFT relaxed the lowest that it found, with the ceramic's lower half held and the film's outer layers rigid. There is no dipole correction. The metal's surface energy is for the film's own strain, by r²SCAN+rVV10, with its own PAW datasets and a smooth cutoff centred on 450 eV. The crystal was strained in the plane as the film is, and its planes' spacing was relaxed. A slab of eight such planes, with one cell in the plane and so no room to reconstruct, was relaxed, and counted from that crystal. With no strain that method gives 3.24 J/m², against 3.24 at 450 eV in the DFT code. Each material's crystal, the ceramic's surface energy and an insulator's band edges were calculated once beforehand, and aren't among this design's timed runs. The crystals and edges are from the DFT code, and a surface energy whose method isn't given above is from the DFT code.", "check_against_measurements": {"summary": "The work of adhesion was compared with published wetting, mostly read at second hand (Samsonov 1973, Passerone 2006 and 2007, and others). Nearly all is of liquid drops, whose works were divided by 0.78, the median ratio of the liquids' measured tensions to the calculated surface energies. On 18 pairs, changes were 1.21 J/m² off, against 1.36 for predicting none. All 18 were calculated to wet fully, though 13 were measured at over 90°, perhaps on oxidised faces. Each value is then twice the metal's surface energy, whatever the substrate. With one disputed pair, Cu on TiB₂, the method is no better than predicting no change. The height is unchecked. Those pairs are all on TiB₂, ZrB₂ and HfB₂, so the other borides are unchecked, as are films of Sb, Bi and compounds.", "properties": {"work of adhesion": {"bar": "missed, with an error in a change of 1.21 J/m² where at most 0.45 was allowed, and 55% of signs right where 80% were needed", "least_change_taken_as_resolved": "1.3 J/m²"}}}, "warnings": ["This face's ending names its highest atoms, or an ionic crystal's highest cation, which needn't make up its whole outer plane."], "caution": "Some of these results are doubtful; see the notes after them.", "work_of_adhesion_J_per_m2": 5.44, "work_to_part_J_per_m2": 5.44, "work_to_part_before_sides_relax_J_per_m2": 5.89, "work_to_part_by_PET_MAD_J_per_m2": 5.08, "given_back_as_sides_relax_J_per_m2": {"film": 0.24, "ceramic": 0.21}, "contact_angle_degrees": 41, "metal_surface_energy_J_per_m2": 3.11, "ceramic_surface_energy_mean_of_both_faces_J_per_m2": 4.27, "first_layer_above_highest_ceramic_atom_angstrom": 2.3, "first_layer_to_nearest_ceramic_atom": {"Ru–Re": {"least_angstrom": 2.55, "mean_angstrom": 2.59, "film_atoms": 9, "film_atoms_near_the_least": 9, "near_means_within_angstrom": 0.35}, "Ru–B": {"least_angstrom": 3.66, "mean_angstrom": 3.92, "film_atoms": 9, "film_atoms_near_the_least": 5, "near_means_within_angstrom": 0.35}}, "in_the_top_angstrom_of_a_cell_of_the_bare_face": "1 Re", "area_angstrom2": 50.9, "film_principal_strains": [-0.0521, -0.0521], "angle_as_laid_between_film_shortest_in_plane_bond_and_face_shortest_repeat_degrees": 19.1, "k_mesh": [4, 4, 1], "crystals": ["ReB₂ is indexed in P63/mmc, with a = 2.897 Å, c = 7.457 Å, as DFT relaxed it. It started from the Crystallography Open Database's entry 2310090, which PET-MAD relaxed first."], "structure_relaxed_by_PET_MAD": {"cell_angstrom": [[-1.449, 7.527, 0.0], [-7.243, 2.509, 0.0], [0.0, 0.0, 32.692]], "elements": ["Re", "Re", "Re", "Re", "Re", "Re", "Re", "B", "B", "B", "B", "B", "B", "B", "B", "B", "B", "B", "B", "B", "B", "Re", "Re", "Re", "Re", "Re", "Re", "Re", "B", "B", "B", "B", "B", "B", "B", "B", "B", "B", "B", "B", "B", "B", "Re", "Re", "Re", "Re", "Re", "Re", "Re", "B", "B", "B", "B", "B", "B", "B", "B", "B", "B", "B", "B", "B", "B", "Re", "Re", "Re", "Re", "Re", "Re", "Re", "B", "B", "B", "B", "B", "B", "B", "B", "B", "B", "B", "B", "B", "B", "Ru", "Ru", "Ru", "Ru", "Ru", "Ru", "Ru", "Ru", "Ru", "Ru", "Ru", "Ru", "Ru", "Ru", "Ru", "Ru", "Ru", "Ru", "Ru", "Ru", "Ru", "Ru", "Ru", "Ru", "Ru", "Ru", "Ru", "Ru", "Ru", "Ru", "Ru", "Ru", "Ru", "Ru", "Ru", "Ru"], "positions_angstrom": [[-1.449, 4.183, 18.313], [-5.796, 6.669, 18.328], [-7.345, 4.253, 18.35], [-4.323, 4.177, 18.335], [-7.134, 9.254, 18.348], [-2.935, 1.666, 18.342], [-2.902, 6.556, 18.343], [-2.896, 3.335, 16.855], [-7.245, 5.852, 16.84], [-1.461, 0.806, 16.899], [-5.817, 3.362, 16.892], [-1.423, 5.858, 16.881], [-5.797, 8.351, 16.848], [-4.348, 5.846, 16.846], [-1.446, 4.181, 16.128], [-5.796, 6.684, 16.134], [-7.254, 4.171, 16.157], [-4.353, 4.176, 16.138], [-7.247, 9.205, 16.154], [-2.897, 1.66, 16.144], [-2.891, 6.686, 16.156], [-2.898, 3.34, 14.622], [-7.244, 5.849, 14.62], [-1.449, 0.829, 14.634], [-5.799, 3.344, 14.632], [-1.445, 5.856, 14.628], [-5.795, 8.362, 14.622], [-4.344, 5.85, 14.621], [-1.45, 4.181, 13.11], [-5.796, 6.688, 13.109], [-7.246, 4.178, 13.112], [-4.349, 4.178, 13.111], [-7.244, 9.199, 13.112], [-2.897, 1.669, 13.112], [-2.898, 6.688, 13.112], [-2.899, 3.344, 12.395], [-7.245, 5.852, 12.394], [-1.45, 0.834, 12.399], [-5.797, 3.344, 12.399], [-1.45, 5.854, 12.397], [-5.796, 8.363, 12.395], [-4.347, 5.853, 12.395], [-1.449, 4.182, 10.878], [-5.794, 6.691, 10.878], [-7.243, 4.182, 10.878], [-4.346, 4.182, 10.878], [-7.243, 9.2, 10.878], [-2.897, 1.673, 10.878], [-2.897, 6.691, 10.878], [-2.897, 3.345, 9.368], [-7.243, 5.854, 9.368], [-1.448, 0.836, 9.368], [-5.794, 3.345, 9.368], [-1.448, 5.854, 9.368], [-5.794, 8.363, 9.368], [-4.346, 5.854, 9.368], [-1.448, 4.182, 8.676], [-5.794, 6.69, 8.676], [-7.243, 4.182, 8.676], [-4.345, 4.182, 8.676], [-7.243, 9.2, 8.676], [-2.897, 1.672, 8.676], [-2.897, 6.69, 8.676], [-2.896, 3.345, 7.167], [-7.242, 5.854, 7.167], [-1.448, 0.836, 7.167], [-5.794, 3.345, 7.167], [-1.448, 5.854, 7.167], [-5.794, 8.363, 7.167], [-4.345, 5.854, 7.167], [-2.896, 5.017, 5.5], [-7.242, 7.526, 5.5], [-1.448, 2.508, 5.5], [-5.794, 5.017, 5.5], [-8.691, 10.036, 5.5], [-4.345, 2.508, 5.5], [-4.345, 7.526, 5.5], [-4.345, 4.181, 5.547], [-1.448, 4.181, 5.547], [-2.896, 1.672, 5.547], [-7.242, 4.181, 5.547], [-2.896, 6.69, 5.547], [-7.242, 9.199, 5.547], [-5.793, 6.69, 5.547], [-8.191, 11.302, 20.803], [-5.846, 10.445, 20.624], [-10.608, 12.204, 20.697], [-7.841, 8.781, 20.779], [-5.384, 8.0, 20.571], [-10.199, 9.75, 20.81], [-8.72, 13.818, 20.505], [-6.324, 13.048, 20.586], [-11.212, 14.728, 20.631], [-9.69, 11.094, 22.896], [-7.268, 10.196, 22.887], [-4.858, 9.395, 22.868], [-9.254, 8.55, 22.886], [-6.806, 7.702, 22.834], [-4.414, 6.888, 22.841], [-10.194, 13.597, 22.866], [-7.761, 12.746, 22.834], [-5.371, 11.886, 22.873], [-8.257, 11.342, 25.064], [-5.842, 10.505, 25.064], [-10.671, 12.178, 25.064], [-7.774, 8.833, 25.064], [-5.36, 7.996, 25.064], [-10.188, 9.669, 25.064], [-8.74, 13.851, 25.064], [-6.325, 13.014, 25.064], [-11.154, 14.687, 25.064], [-9.705, 11.063, 27.192], [-7.291, 10.226, 27.192], [-4.877, 9.39, 27.192], [-9.223, 8.554, 27.192], [-6.808, 7.717, 27.192], [-4.394, 6.881, 27.192], [-10.188, 13.572, 27.192], [-7.774, 12.736, 27.192], [-5.36, 11.899, 27.192]]}, "structure_relaxed_by_DFT": {"cell_angstrom": [[-1.449, 7.527, 0.0], [-7.243, 2.509, 0.0], [0.0, 0.0, 32.692]], "elements": ["Re", "Re", "Re", "Re", "Re", "Re", "Re", "B", "B", "B", "B", "B", "B", "B", "B", "B", "B", "B", "B", "B", "B", "Re", "Re", "Re", "Re", "Re", "Re", "Re", "B", "B", "B", "B", "B", "B", "B", "B", "B", "B", "B", "B", "B", "B", "Re", "Re", "Re", "Re", "Re", "Re", "Re", "B", "B", "B", "B", "B", "B", "B", "B", "B", "B", "B", "B", "B", "B", "Re", "Re", "Re", "Re", "Re", "Re", "Re", "B", "B", "B", "B", "B", "B", "B", "B", "B", "B", "B", "B", "B", "B", "Ru", "Ru", "Ru", "Ru", "Ru", "Ru", "Ru", "Ru", "Ru", "Ru", "Ru", "Ru", "Ru", "Ru", "Ru", "Ru", "Ru", "Ru", "Ru", "Ru", "Ru", "Ru", "Ru", "Ru", "Ru", "Ru", "Ru", "Ru", "Ru", "Ru", "Ru", "Ru", "Ru", "Ru", "Ru", "Ru"], "positions_angstrom": [[-1.458, 4.181, 18.289], [-5.8, 6.667, 18.283], [-7.327, 4.264, 18.318], [-4.307, 4.179, 18.303], [-7.13, 9.228, 18.314], [-2.931, 1.674, 18.305], [-2.936, 6.564, 18.31], [-2.893, 3.336, 16.821], [-7.243, 5.852, 16.803], [-1.458, 0.807, 16.865], [-5.819, 3.361, 16.862], [-1.427, 5.862, 16.854], [-5.802, 8.348, 16.808], [-4.353, 5.853, 16.801], [-1.448, 4.19, 16.111], [-5.797, 6.683, 16.1], [-7.254, 4.169, 16.139], [-4.36, 4.171, 16.114], [-7.249, 9.206, 16.137], [-2.89, 1.658, 16.118], [-2.891, 6.689, 16.134], [-2.899, 3.342, 14.601], [-7.245, 5.848, 14.594], [-1.447, 0.826, 14.603], [-5.806, 3.343, 14.605], [-1.447, 5.86, 14.599], [-5.799, 8.36, 14.594], [-4.344, 5.852, 14.592], [-1.45, 4.184, 13.107], [-5.794, 6.689, 13.104], [-7.247, 4.178, 13.108], [-4.349, 4.178, 13.105], [-7.243, 9.2, 13.108], [-2.895, 1.669, 13.106], [-2.896, 6.687, 13.107], [-2.897, 3.344, 12.376], [-7.244, 5.852, 12.374], [-1.448, 0.834, 12.377], [-5.796, 3.344, 12.377], [-1.448, 5.854, 12.375], [-5.794, 8.364, 12.374], [-4.344, 5.852, 12.373], [-1.449, 4.182, 10.878], [-5.794, 6.691, 10.878], [-7.243, 4.182, 10.878], [-4.346, 4.182, 10.878], [-7.243, 9.2, 10.878], [-2.897, 1.673, 10.878], [-2.897, 6.691, 10.878], [-2.897, 3.345, 9.368], [-7.243, 5.854, 9.368], [-1.448, 0.836, 9.368], [-5.794, 3.345, 9.368], [-1.448, 5.854, 9.368], [-5.794, 8.363, 9.368], [-4.346, 5.854, 9.368], [-1.448, 4.182, 8.676], [-5.794, 6.69, 8.676], [-7.243, 4.182, 8.676], [-4.345, 4.182, 8.676], [-7.243, 9.2, 8.676], [-2.897, 1.672, 8.676], [-2.897, 6.69, 8.676], [-2.896, 3.345, 7.167], [-7.242, 5.854, 7.167], [-1.448, 0.836, 7.167], [-5.794, 3.345, 7.167], [-1.448, 5.854, 7.167], [-5.794, 8.363, 7.167], [-4.345, 5.854, 7.167], [-2.896, 5.017, 5.5], [-7.242, 7.526, 5.5], [-1.448, 2.508, 5.5], [-5.794, 5.017, 5.5], [-8.691, 10.036, 5.5], [-4.345, 2.508, 5.5], [-4.345, 7.526, 5.5], [-4.345, 4.181, 5.547], [-1.448, 4.181, 5.547], [-2.896, 1.672, 5.547], [-7.242, 4.181, 5.547], [-2.896, 6.69, 5.547], [-7.242, 9.199, 5.547], [-5.793, 6.69, 5.547], [-8.202, 11.324, 20.766], [-5.845, 10.47, 20.583], [-10.609, 12.2, 20.632], [-7.816, 8.798, 20.75], [-5.393, 8.011, 20.488], [-10.187, 9.736, 20.768], [-8.709, 13.814, 20.44], [-6.309, 13.068, 20.506], [-11.19, 14.732, 20.592], [-9.695, 11.096, 22.864], [-7.264, 10.215, 22.856], [-4.865, 9.402, 22.837], [-9.241, 8.55, 22.857], [-6.804, 7.708, 22.811], [-4.404, 6.9, 22.813], [-10.186, 13.589, 22.835], [-7.752, 12.75, 22.814], [-5.361, 11.901, 22.846], [-8.255, 11.352, 25.01], [-5.84, 10.515, 25.01], [-10.669, 12.188, 25.01], [-7.772, 8.842, 25.01], [-5.358, 8.006, 25.01], [-10.186, 9.679, 25.01], [-8.738, 13.861, 25.01], [-6.323, 13.024, 25.01], [-11.152, 14.697, 25.01], [-9.703, 11.073, 27.138], [-7.289, 10.236, 27.138], [-4.875, 9.4, 27.138], [-9.22, 8.564, 27.138], [-6.806, 7.727, 27.138], [-4.392, 6.891, 27.138], [-10.186, 13.582, 27.138], [-7.772, 12.745, 27.138], [-5.358, 11.909, 27.138]]}, "notes_on_the_results": {"warnings": ["To fit the cell, the film's area is reduced by over 5%. The metal's surface energy is that strained film's. The comparison with measurements used unstrained ones, so it doesn't test this one.", "The work to part, the contact angle and any cap on the work of adhesion are the strained film's too. A thick film or a drop would shed the strain, and its values would need a less strained cell."]}, "run_times": ["search of a film's placings with PET-MAD (120 atoms): 49 s on 16 vCPUs (Intel Xeon).", "r²SCAN+rVV10 relaxation of a slab, 5 runs (36 to 120 atoms): 49 to 266 s each on 16 vCPUs (AMD EPYC, Intel Xeon).", "r²SCAN+rVV10 relaxation of a metal's crystal and slab, 2 runs (2 to 8 atoms): 19 to 77 s each on 16 vCPUs (AMD EPYC, Intel Xeon)."]}